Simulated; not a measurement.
{"formula": "GaCrTe3", "space_group": "Pnma", "property": "band gap and magnetic moments under pressure", "method": {"name": "r²SCAN+rVV10, from cells of slightly less and more volume with the shape and atoms relaxed, at 0 K", "program": "dft", "known_error": "In our tests of r²SCAN on nine mostly stiff crystals without moments, the gap's dE/d ln V was on average 1.0 eV from the measured one and its dE/dP 7 meV per GPa, though a soft crystal's error per GPa can be many times that, and those tests say nothing of a magnet's slopes."}, "notes": ["The remaining notes are on the crystal's structure and ground state.", "The ground state's band edges weren't searched for again with spin–orbit coupling, so its gap with that may be too wide. The ground state's two gaps alone don't show whether spin–orbit coupling has inverted the bands.", "Without a U, the gap in r²SCAN+rVV10 of a compound with moments on an open d shell can be several times too narrow.", "With spin–orbit coupling a gap in r²SCAN+rVV10 is usually too narrow, unless the bands are inverted, so it needn't be nearer the real one than the gap without.", "r²SCAN+rVV10 can choose the wrong magnetic order, or give one to a crystal that really has none."], "caution": "Some of these results are doubtful; see the notes after them.", "structure": {"cell": {"a": 10.938, "b": 4.053, "c": 13.34}, "sites": [["Ga", "4c", 0.2285, 0.25, 0.2052], ["Cr", "4c", 0.404, 0.25, 0.8883], ["Te", "4c", 0.2692, 0.25, 0.3961], ["Te", "4c", 0.4187, 0.25, 0.6764], ["Te", "4c", 0.4268, 0.25, 0.0942]], "relaxed_in": "r²SCAN+rVV10", "starting_structure": "a guess, made by putting other elements into another crystal's structure, and relaxing or resizing it with learned potentials"}, "values": {"gap_slope_with_pressure_meV_per_GPa": null, "gap_slope_with_log_volume_eV": null, "least_direct_gap_slope_with_log_volume_eV": null, "log_moment_slope_with_log_volume": 0.36, "hydrostatic_bulk_modulus_GPa": 27.5}, "ground_state": {"method": "r²SCAN+rVV10", "program": "dft", "energy_above_hull_meV_per_atom": 0, "band_gap_eV": 0.44, "band_gap_with_spin_orbit_eV": 0.17, "magnetic_order": "ferromagnetic", "kind_of_order_is_decided_in_this_method": false}, "notes_on_the_results": {"notes": ["With 2% less and more volume (steps of 0.02 in ln V), and the shape and atoms relaxed, in the same magnetic order, the pressure changes by +0.57 and −0.53 GPa, which is a bulk modulus of 27.5 GPa. Each 1% of volume changes a by 0.35%, b by 0.19% and c by 0.46%.", "The r²SCAN+rVV10 gap changes by −77 meV when squeezed and by +53 meV when stretched. Those make no single slope. The squeezed side alone gives a dE/d ln V of 3.87 eV and the stretched side 2.65, and neither counts as a result.", "The least direct gap changes by −39 meV when squeezed and by +15 meV when stretched. Those make no single slope. The squeezed side alone gives a dE/d ln V of 1.95 eV and the stretched side 0.75, and neither counts as a result.", "The integral of the spin density's size, which is 0.81 μB per atom, changes by −0.71% when squeezed and by +0.73% when stretched, so d ln m/d ln V is 0.36. The net moment doesn't change.", "Spin–orbit coupling more than halves the gap in r²SCAN+rVV10, so these values, which leave it out, may be far off.", "The remaining notes are on the crystal's structure and ground state.", "The magnetic order is undecided, since the lowest states are too close to rank with confidence.", "The gap depends on the order: in r²SCAN+rVV10 and on the same k-points, another state, with opposed spins and no net moment, has a gap that is 0.12 eV wider."]}, "run_times": {"this_property": ["r²SCAN+rVV10 relaxation in a fixed cell, 8 runs (20 atoms, 72 k-points, spin-polarised): from 55 s to 2.8 min (both of those: 5 steps) on 16 vCPUs, summing to 12 min.", "r²SCAN+rVV10 single point with band energies, 3 runs (20 atoms, 72 k-points, bands at 25 k-points, spin-polarised): 42 to 53 s each on 16 vCPUs (Intel Xeon), summing to 2.4 min.", "Together these used 3.7 vCPU-hours."]}}